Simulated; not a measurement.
{"formula": "LaNiRhAsP", "space_group": "P4/nmm", "property": "band gap", "method": {"name": "HSE06, without phonons or spin–orbit coupling", "program": "dft", "known_error": "In our tests HSE06 closed several narrow gaps, of up to 0.3 eV, and an optical one of 0.75 eV. A zero can also be false where the real crystal has a lower symmetry."}, "notes": ["The run keeps the crystal's symmetry, so it could miss a gap that needs orbitals or charges to order.", "An atomic sphere holds only a third to three quarters of a 4d or 5d ion's spin."], "caution": "The crystal's structure or ground state is in some doubt; see the notes after the results.", "structure": {"origin_choice": 2, "cell": {"a": 4.193, "c": 9.564}, "sites": [["La", "2c", 0.25, 0.25, 0.2525], ["Ni", "2c", 0.25, 0.25, 0.6234], ["Rh", "2a", 0.75, 0.25, 0], ["As", "2b", 0.75, 0.25, 0.5], ["P", "2c", 0.25, 0.25, 0.8629]], "relaxed_in": "r²SCAN", "starting_structure": "a calculated one from the Open Quantum Materials Database"}, "values": {"band_gap_eV": 0.0, "sizes_of_the_largest_moments_within_atomic_spheres_μB": {"Rh": 0.36}}, "ground_state": {"method": "r²SCAN", "program": "dft", "energy_above_hull_meV_per_atom": 86, "band_gap_eV": 0.0, "magnetic_order": "antiferromagnetic", "kind_of_order_is_decided_in_this_method": false}, "notes_on_the_results": {"notes": ["The remaining notes are on the crystal's structure and ground state.", "The magnetic order is undecided, since the lowest states are too close to rank with confidence. DFT often gives a metal weak moments that the real one lacks, so this one's may not be real."]}, "run_times": {"this_property": ["HSE06 single point with band energies (20 atoms, 50 k-points, bands at 8 k-points, spin-polarised): 1.9 min on 16 vCPUs (AMD EPYC)."]}}